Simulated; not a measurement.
{"formula": "CsGdTe4", "space_group": "P4/nbm", "property": "Bader charges", "method": {"name": "r²SCAN+rVV10, with Bader's analysis of the density", "program": "our DFT code", "known_error": "In our tests on over 100 crystals, our DFT code's and VASP's mean charges of an element differed by 0.01 e in the median, and by about 0.3 e at most, in perchlorates, where our DFT code's match a calculation with all the electrons."}, "notes": ["A Bader charge is not an oxidation state: in a salt it's usually smaller, and in an alloy it also counts how the atoms share the space.", "Our own script averages the atoms' charges, and gives any maximum of the density on a bond between two like atoms of a non-metal or metalloid to those atoms.", "The values leave out spin–orbit coupling.", "The remaining notes are on the crystal's structure and ground state.", "r²SCAN+rVV10 can choose the wrong magnetic order, or give one to a crystal that really has none."], "caution": "The crystal's structure or ground state is in some doubt; see the notes after the results.", "values": {"mean_charges_e": {"Cs": 0.77, "Gd": 1.71, "Te": -0.62}, "mean_basin_volumes_Å3": {"Cs": 40.8, "Gd": 18.6, "Te": 40.1}}, "structure": {"origin_choice": 2, "cell": {"a": 6.879, "c": 9.424}, "sites": [["Cs", "2a", 0.25, 0.25, 0], ["Gd", "2b", 0.25, 0.25, 0.5], ["Te", "8m", 0.1061, 0.8939, 0.3048]], "relaxed_in": "r²SCAN+rVV10", "starting_structure": "a measured one from the Crystallography Open Database"}, "ground_state": {"method": "r²SCAN+rVV10", "program": "our DFT code", "energy_above_hull_meV_per_atom": 0, "magnetic_order": "antiferromagnetic"}, "notes_on_the_results": {"notes": ["The remaining notes are on the crystal's structure and ground state.", "In r²SCAN+rVV10, a gap as narrow as this crystal's is often half the real one, or less."]}, "run_times": {"this_property": ["Our DFT code, r²SCAN+rVV10 single point with Bader charges (24 atoms, 48 k-points, spin-polarised): 2.0 min on 16 vCPUs (AMD EPYC)."]}}